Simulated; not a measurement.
{"formula": "Cu2HfTe2S", "space_group": "C2/m", "property": "relaxed structure and formation energy", "method": {"name": "r²SCAN", "program": "dft", "known_error": "On compounds other than oxides and halides in our tests, it missed measured formation enthalpies by 0.06 eV per atom and volumes by 1.6% on average. Its competing phases and elements may have used one too. Put on one zero, their energies agreed within 0.13 meV per atom in nine of ten, but about one magnetic run in fifty ended in another state."}, "notes": ["A learned potential took the relaxation's first steps, and DFT finished it. No distortion of lower symmetry was looked for, except any that an order of spins or orbitals brings, so the crystal may be unstable against one.", "The values with spin–orbit coupling rest on a further run, with no atom moved. All the others leave it out.", "The hull is built from a list of measured and predicted phases of these elements, in the same method. Most of those were relaxed by a learned potential and then loosely by DFT, which in a few left the potential's cell as it was.", "In our tests the cohesive energies of 22 transition metals missed by 0.4 eV per atom on average, and a compound carries its elements' errors in proportion.", "A label such as Cu1 counts that element's sites, in the structure's order.", "Our list of phases has no other structure of this formula, so none was compared.", "r²SCAN puts Cu's and Ag's filled d levels too high, so such a compound's gap is typically 0.6 to 1.1 eV too narrow, and can close."], "caution": "Some of these results are doubtful; see the notes after them.", "structure": {"cell": {"a": 19.547, "b": 3.986, "c": 7.227, "beta": 98.42}, "sites": [["Cu", "4i", 0.0415, 0, 0.1614], ["Cu", "4i", 0.2872, 0, 0.5772], ["Hf", "4i", 0.3608, 0, 0.9498], ["Te", "4i", 0.2505, 0, 0.2161], ["Te", "4i", 0.4209, 0, 0.625], ["S", "4i", 0.083, 0, 0.8789]], "relaxed_in": "r²SCAN", "before_relaxation": {"source": "a calculated one from the Open Quantum Materials Database", "space_group": "C2/m", "cell": {"a": 19.557, "b": 3.993, "c": 7.158, "beta": 97.77}, "sites": [["Cu", "4i", 0.041, 0, 0.1629], ["Cu", "4i", 0.2882, 0, 0.5758], ["Hf", "4i", 0.3619, 0, 0.9511], ["Te", "4i", 0.2488, 0, 0.2112], ["Te", "4i", 0.4219, 0, 0.619], ["S", "4i", 0.0836, 0, 0.8737]]}}, "values": {"formation_energy_eV_per_atom": -0.722, "energy_above_hull_meV_per_atom": 26, "cohesive_energy_eV_per_atom": 4.33, "band_gap_eV": 0.56, "gap_is_direct": false, "least_direct_gap_eV": 0.73, "density_g_per_cm3": 7.07, "volume_Å3_per_atom": 23.21, "magnetic_order": "none", "formation_energy_with_spin_orbit_eV_per_atom": -0.715, "band_gap_with_spin_orbit_eV": 0.48, "least_direct_gap_with_spin_orbit_eV": 0.69, "dimensions_of_bonding": 3, "is_polar": false, "nearest_neighbours_Å": {"Cu–S": 2.3, "Hf–S": 2.51, "Cu–Te": 2.56}, "neighbours": {"Cu1": "2 S at 2.30 and 2.41 Å, 2 Te at 2.56 Å, 1 Cu at 2.64 Å and 2 Hf at 2.95 Å [CuS₂Te₂ tetrahedron, angles 102 to 115°]", "Cu2": "4 Te (1 at 2.59, 1 at 2.60 and 2 at 2.66 Å), 2 Cu at 2.62 Å and 1 Hf at 2.86 Å [CuTe₄ tetrahedron, angles 97 to 120°]", "Hf": "2 S at 2.51 Å (105° apart), 4 Te (1 at 2.78, 2 at 3.06 and 1 at 3.09 Å) and 3 Cu (1 at 2.86 and 2 at 2.95 Å) [HfS₂Te₄ octahedron, uneven bonds, angles 74 to 105°]", "Te1": "3 Cu (1 at 2.60 and 2 at 2.66 Å) and 3 Hf (2 at 3.06 and 1 at 3.09 Å)", "Te2": "3 Cu (2 at 2.56 and 1 at 2.59 Å) and 1 Hf at 2.78 Å", "S": "2 Cu at 2.30 and 2.41 Å and 2 Hf at 2.51 Å"}, "shortest_distances_of_other_pairs_Å": {"Hf–Hf": 3.99}, "lowest_mixture_of_other_formulas": [{"formula": "Cu2HfTe3", "space_group": "C2/m", "share_of_atoms": 0.5, "formation_energy_eV_per_atom": -0.557, "structure_is_from": "the Materials Project"}, {"formula": "HfS2", "space_group": "P-3m1", "share_of_atoms": 0.25, "formation_energy_eV_per_atom": -1.804, "structure_is_from": "the Materials Project"}, {"formula": "Cu7Te4", "space_group": "P-3m1", "share_of_atoms": 0.229, "formation_energy_eV_per_atom": -0.081, "structure_is_from": "OQMD"}, {"formula": "Cu", "share_of_atoms": 0.021}], "energy_above_that_mixture_meV_per_atom": 26}, "notes_on_the_results": {"notes": ["With a gap as narrow as this crystal's, r²SCAN can put the wrong valley lowest, as it does in Ge.", "Through its 2 Te and 2 S, Cu1 shares edges with 1 Cu and 2 Hf, and corners with 4 Cu (Cu–Te–Cu 102 to 106°) and 2 Hf. Through its 4 Te, Cu2 shares a face with 1 Hf, edges with 2 Cu, and corners with 4 Cu (Cu–Te–Cu 97 to 106°) and 7 Hf. Through its 4 Te and 2 S, Hf shares a face with 1 Cu, edges with 2 Cu and 4 Hf, and corners with 9 Cu.", "The formation energy is relative to fcc Cu, hcp Hf, trigonal Te and orthorhombic S₈.", "No moments survive from a start with parallel spins.", "The band gap is indirect, from Γ to the zone-boundary point k = (0, 0, 0.5). The least direct gap lies at a point near k = (0.11, 0, 0.17). Here k is in the reciprocal axes of the conventional cell."]}, "run_times": {"relaxation_and_ground_state": ["The learned potential PET-MAD, first guess at the structure, which DFT may not use (12 atoms): 12 s on 4 vCPUs (AMD EPYC).", "r²SCAN single point, 4 runs (12 atoms): from 15 s (60 k-points) to 23 s (160 k-points) on 4 vCPUs (AMD EPYC), summing to 82 s.", "r²SCAN relaxation (12 atoms, 80 k-points, 7 steps): 21 s on 16 vCPUs (AMD EPYC).", "r²SCAN single point with band energies, 2 runs (12 atoms, 96 k-points): 11 s (bands at 39 k-points) and 20 s (bands at 157 k-points) on 16 vCPUs (AMD EPYC).", "r²SCAN+SOC single point with band energies (12 atoms, 60 k-points, bands at 13 k-points): 24 s on 16 vCPUs (AMD EPYC).", "Together these used 27 vCPU-minutes."]}}